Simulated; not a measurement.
{"formula": "NaHfAsSe", "space_group": "R3m", "property": "effective masses", "method": {"name": "r²SCAN without spin–orbit coupling or phonons, as the bare bands' conductivity masses, averaged over each edge's carriers at 300 K", "program": "The DFT code and BoltzTraP2 26.3.1", "known_error": "In our tests against HSE06 with spin–orbit coupling, r²SCAN's mean masses were 8% off for the electrons of 12 semiconductors and 13% off for the holes of nine, which were mostly too light."}, "notes": ["A carrier's mass is the harmonic mean over directions.", "The distance to the next band is the least at one k-point, among the states within 0.1 eV of the edge.", "Spin–orbit coupling splits a degenerate valence top, and can make the holes' density-of-states mass lighter.", "Coordinates of k are in the reciprocal axes of the conventional cell.", "The remaining notes are on the crystal's structure and ground state.", "With spin–orbit coupling a gap in r²SCAN is usually too narrow, so it needn't be nearer the real one than the gap without."], "values": {"electron_mass_mₑ": 0.55, "electron_masses_by_direction_mₑ": {"in the ab plane": 0.43, "along c": 1.3}, "electron_density_of_states_mass_mₑ": 2.5, "effective_density_of_conduction_states_at_300_K_per_cm3": 9.8e+19, "conduction_bottom_at": "zone-boundary point k = (0, 0.5, 1)", "distance_to_the_next_conduction_band_eV": 2.07, "hole_mass_mₑ": 0.38, "hole_masses_by_direction_mₑ": {"in the ab plane": 0.26, "along c": 4.9}, "hole_density_of_states_mass_mₑ": 1.0, "effective_density_of_valence_states_at_300_K_per_cm3": 2.5e+19, "valence_top_at": "zone-boundary point k = (0, 0, 1.5)", "distance_to_the_next_valence_band_eV": 0.0}, "structure": {"cell": {"a": 3.871, "c": 21.504}, "sites": [["Na", "3a", 0, 0, 0], ["Hf", "3a", 0, 0, 0.1753], ["As", "3a", 0, 0, 0.5744], ["Se", "3a", 0, 0, 0.7647]], "relaxed_in": "r²SCAN", "starting_structure": "a calculated one from the Alexandria database"}, "ground_state": {"method": "r²SCAN", "program": "dft", "energy_above_hull_meV_per_atom": 33, "magnetic_order": "none"}, "notes_on_the_results": {"notes": ["Two bands meet at the valence top, to within 5 meV.", "The remaining notes are on the crystal's structure and ground state.", "At its size, the gap in r²SCAN is typically 20 to 40% too narrow, by our tests, and can be under half the real one."]}, "run_times": {"this_property": ["r²SCAN single point with band energies, 6 runs (4 atoms, 256 k-points): from 14 s (bands at 66 k-points) to 26 s (bands at 320 k-points) on 4 vCPUs (Intel Xeon), summing to 2.2 min.", "BoltzTraP2, band interpolation and Boltzmann transport (4 atoms, 3 bands, 768 irreducible k-points): 39 s on 4 vCPUs (AMD EPYC).", "Together these used 11 vCPU-minutes."]}}